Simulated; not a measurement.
{"formula": "Pd2In3", "space_group": "P-3m1", "property": "relaxed structure and ground state", "method": {"name": "r²SCAN+D4", "program": "dft", "in_general": "The crystal is relaxed with density functional theory in a plane-wave PAW code, using r²SCAN+D4, with spin. That is r²SCAN, a meta-GGA functional, with the D4 correction for dispersion forces. DFT starts from a learned potential's guess (PET-MAD or PET-OMat) where that lies near the starting structure, and from the starting structure too where the guess goes far. A few collinear magnetic orders are tried wherever a moment survives, and the relaxation keeps the starting symmetry unless such an order lowers it. All this is at 0 K, for perfectly ordered crystals, without zero-point energy, spin–orbit coupling or a Hubbard U. D4 adds an attraction between pairs of atoms, whose strength goes by their elements, their numbers of neighbours and their estimated charges, and a term for triples. For many elements the pairs' strength can change abruptly with the number of neighbours, which put steps of up to 40 meV per atom in the energies of their measured crystals as we scaled the cells. Such steps turned up with Be, Na, Mg, K, Ca, Cr, Mn, Fe, Co, Ni, Rb, Sr, Tc, Ru, Pd, In, Sn, Cs, Ba, Eu, Re, Os, Tl and Pb, though seldom with some of them. Smaller ones, of up to about 7 meV per atom, also turned up with some of the other elements, most often Mo and W."}, "notes": ["The dispersion term of r²SCAN+D4 can change abruptly with an atom's number of neighbours. As we scaled measured crystals' cells, this put steps of up to 23 meV per atom in the energies of some with Pd, and of up to 8 meV per atom in the energies of some with In. We didn't check this crystal or its elements' references for such a step. One could make its cell and energy wrong."], "values": {"volume_Å3_per_atom": 19.77, "density_g_per_cm3": 9.36, "formation_energy_eV_per_atom": -0.561, "band_gap_eV": 0.0, "magnetic_order": "none"}, "structure": {"cell": {"a": 4.546, "c": 5.522}, "sites": [["Pd", "2d", "1/3", "2/3", 0.1492], ["In", "1a", 0, 0, 0], ["In", "2d", "1/3", "2/3", 0.6441]], "relaxed_in": "r²SCAN+D4", "starting_structure": "a calculated one from the Materials Project", "before_relaxation": {"space_group": "P-3m1", "cell": {"a": 4.561, "c": 5.564}, "sites": [["Pd", "2d", "1/3", "2/3", 0.15], ["In", "1a", 0, 0, 0], ["In", "2d", "1/3", "2/3", 0.6449]]}}, "notes_on_the_results": {"notes": ["Relaxed Pd₂In₃: space group P-3m1, 5 atoms in the primitive cell, 19.77 Å³ per atom, 9.36 g/cm³", "Neighbours: Pd has 8 In at 2.73 to 2.86 Å and 3 Pd at 3.10 Å. In1 has 6 Pd at 2.75 Å and 6 In at 3.28 Å. In2 has 5 Pd (1 at 2.73, 1 at 2.79 and 3 at 2.86 Å) and 6 In (3 at 3.07 and 3 at 3.28 Å).", "Formation energy: −0.561 eV per atom, from fcc Pd (space group Fm-3m, ferromagnetic in r²SCAN+D4, unlike the real metal; the moments lower it by about 10 meV per atom) and fcc In (space group Fm-3m, not its usual form).", "Magnetism: no moments. No lower state came from starting with parallel spins.", "Band gap (r²SCAN+D4): none, so it is a metal. The density of states at the Fermi level, averaged over about 0.1 eV, is 0.26 per eV per atom."]}, "run_times": {"this_calculation": ["r²SCAN+D4 single point, 5 runs (5 atoms): from 5 s (100 k-points, spin-polarised) to 8 s (972 k-points) on 4 vCPUs (AMD EPYC), summing to 31 s.", "r²SCAN+D4 relaxation (5 atoms, 448 k-points, 5 steps): 9 s on 4 vCPUs (AMD EPYC).", "r²SCAN+D4 relaxation (5 atoms, 972 k-points, 4 steps): 5 s on 16 vCPUs (AMD EPYC).", "r²SCAN+D4 single point with band energies (5 atoms, 525 k-points, bands at 231 k-points): 11 s on 4 vCPUs (AMD EPYC).", "Together these used 4.7 vCPU-minutes."]}}